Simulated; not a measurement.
{"formula": "LuVF7", "space_group": "P2_1/m", "property": "electric field gradients and quadrupole couplings", "method": {"name": "r²SCAN+U (U = 1 eV on V)", "program": "dft", "known_error": "In our tests on 74 crystals, none a known magnet or with a U, 83 quadrupole couplings lay typically 10% from the measured ones, but small ones can be far off, and in four salts with nearly degenerate d orbitals Fe's Mössbauer splittings were mostly 1.6 to 3 times too large."}, "notes": ["The gradients are for atoms at rest. Vzz is the tensor's principal value of largest size. A coupling is the size of eQVzz/h, for the isotope's tabulated quadrupole moment Q (Stone, IAEA, INDC(NDS)-0833, 2021). A site's number counts its element's sites in the structure's order.", "Spin–orbit coupling is left out, which can move the gradients at and beside Lu. In our tests it moved some heavy elements' by next to nothing, and Bi's in Bi₂Se₃ by over half.", "The gradients are those of the magnetic state, whose order, uneven filling of the orbitals or slight distortion can give a site a gradient or an asymmetry that the structure's symmetry forbids. Where it makes a site's atoms differ, the largest is given. An NQR line leaves out the hyperfine field of that order, which would split it.", "The remaining notes are on the crystal's structure and ground state.", "In our tests on five chlorides and bromides, the gap in r²SCAN with a U was up to 1.5 eV too narrow. We have tested no fluoride, whose gap may be several eV too narrow.", "r²SCAN+U can choose the wrong magnetic order, or give one to a crystal that really has none.", "A U can give moments to a compound with one d electron that really has none, as it does the metal SrVO₃, and VO₂, whose ions really pair."], "caution": "The crystal's structure or ground state is in some doubt; see the notes after the results.", "structure": {"cell": {"a": 5.778, "b": 5.475, "c": 8.158, "beta": 106.44}, "sites": [["Lu", "2e", 0.1292, 0.25, 0.204], ["V", "2e", 0.337, 0.25, 0.7273], ["F", "2a", 0, 0, 0], ["F", "2e", 0.2751, 0.25, 0.4955], ["F", "2e", 0.397, 0.25, 0.9499], ["F", "4f", 0.1022, 0.0052, 0.7049], ["F", "4f", 0.4277, 0.509, 0.262]], "relaxed_in": "r²SCAN+U (U = 1 eV on V)", "starting_structure": "a guess, made by putting other elements into another crystal's structure, and relaxing or resizing it with learned potentials"}, "values": {"sites": {"Lu": {"Vzz_1e21_V_per_m2": 13.9, "asymmetry": 0.57, "isotope": "175Lu", "quadrupole_coupling_size_MHz": 1172, "highest_NQR_line_MHz": 243}, "V": {"Vzz_1e21_V_per_m2": 6.23, "asymmetry": 0.01, "Vzz_axis": "towards a neighbouring F", "isotope": "51V", "quadrupole_coupling_size_MHz": 7.84, "highest_NQR_line_MHz": 1.68}, "F1": {"Vzz_1e21_V_per_m2": 6.72, "asymmetry": 0.29}, "F2": {"Vzz_1e21_V_per_m2": 8.5, "asymmetry": 0.0}, "F3": {"Vzz_1e21_V_per_m2": 5.68, "asymmetry": 0.14}, "F4": {"Vzz_1e21_V_per_m2": 10.3, "asymmetry": 0.27}, "F5": {"Vzz_1e21_V_per_m2": 10.6, "asymmetry": 0.25}}}, "ground_state": {"method": "r²SCAN+U", "program": "dft", "energy_above_hull_meV_per_atom": 0, "magnetic_order": "antiferromagnetic"}, "notes_on_the_results": {"notes": ["By Löwdin's projections, V's d orbitals hold 2.89 electrons, and dxy + dx²−y² − (dxz + dyz)/2 − dz² is +0.63, with z along the axis of Vzz. These counts move charge from anions to cations, so they compare only between sites with like neighbours, and to about 0.03 electron. A positive imbalance makes Vzz more positive, but uneven p orbitals, which aren't counted, often outweigh it.", "The remaining notes are on the crystal's structure and ground state.", "The electrons with a U may settle in several states, and this is the lowest that a search found in this cell."]}, "run_times": {"this_property": ["r²SCAN+U single point with electric field gradients (36 atoms, 105 k-points, spin-polarised): 1.7 min on 16 vCPUs (Intel Xeon).", "r²SCAN+U single point (36 atoms, 105 k-points, spin-polarised): 2.1 min on 16 vCPUs (Intel Xeon).", "Together these used 61 vCPU-minutes."]}}